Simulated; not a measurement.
{"formula": "Sr4SbAsO", "space_group": "I4mm", "property": "point defect", "of": {"defect": "F on O's site"}, "method": {"name": "r²SCAN+rVV10 supercell at one k-point, searched from several starting structures in PBEsol, corrected for its size, and set against HSE06's band edges", "program": "VASP 6.6.1, with our DFT code for the band edges and the permittivity, and pydefect 0.10.1 for the correction"}, "notes": ["Charges from +1 to −1 were calculated, in a supercell of 56 atoms whose images lie 9.7 Å apart. There, at one mean-value k-point, away from Γ, VASP relaxed ten defect structures with PBEsol, and then, with r²SCAN+rVV10, the best at each charge that the defect held. A relaxation stops, often at its first step in the second functional, once it is predicted to gain under 4 meV more in the first or 8 meV in the second, and that gain is counted. One that runs out of steps may have up to 50 meV left. The size correction (after Kumagai and Oba) uses a static permittivity of 14 to 21 by axis.", "Only the nearest neighbours are listed, so longer bonds may be left out.", "The remaining notes are on the crystal's structure and ground state.", "The gap in r²SCAN+rVV10 is typically 20 to 30% too narrow, by our tests.", "With spin–orbit coupling a gap in r²SCAN+rVV10 is usually too narrow, so it needn't be nearer the real one than the gap without."], "caution": "Some of these results are doubtful; see the notes after them.", "structure": {"cell": {"a": 4.871, "c": 17.063}, "sites": [["Sr", "2a", 0, 0, 0], ["Sr", "2a", 0, 0, 0.3498], ["Sr", "4b", 0, 0.5, 0.1608], ["Sb", "2a", 0, 0, 0.8039], ["As", "2a", 0, 0, 0.5317], ["O", "2a", 0, 0, 0.1465]], "relaxed_in": "r²SCAN+rVV10", "starting_structure": "a calculated one, made by putting other elements into a structure from the Materials Project or the Crystallography Open Database and relaxing it with the learned potential PET-OMat"}, "values": {"host_band_gap_eV": 1.74, "stable_charges": [1, 0], "transition_levels": [{"charges": "+1/0", "above_valence_band_eV": 1.73, "below_conduction_band_eV": 0.01, "kind": "shallow donor"}], "formation_energy_with_fermi_level_at_valence_band_top_eV": {"+1": -1.18, "0": 0.55}, "formation_energy_with_fermi_level_in_mid_gap_eV": -0.31, "growth_for_these_energies": {"favours_the_defect": "most", "chemical_potentials_from_elements_at_0_K_eV": {"F": -6.42, "O": -6.23}, "in_equilibrium_with": ["elemental Sr", "solid Sr₄As₂O from the Materials Project", "solid SrF₂ from the Materials Project", "solid Sr₅Sb₂As from the Materials Project"]}}, "ground_state": {"method": "r²SCAN+rVV10", "program": "our DFT code", "energy_above_hull_meV_per_atom": 0, "magnetic_order": "none"}, "notes_on_the_results": {"notes": ["Aligned by the mean electrostatic potential, HSE06's valence-band top lies 0.21 eV below r²SCAN+rVV10's, and its conduction-band bottom 0.09 eV above r²SCAN+rVV10's, whose gap is 1.44 eV with the supercell's settings. These values leave out spin–orbit coupling, which narrows the ground state's gap by 0.13 eV. Unless it is said below, a deep level stays put while those edges move, so its depth changes by that edge's shift.", "The level (+1/0) is shallow: no deeper state of its electron was found by a search that began in PBEsol, and a hydrogen-like model with a calculated band mass of 0.28 free-electron masses binds it by roughly 0.011 eV.", "At a charge of +1, it has 5 Sr at 2.52 to 2.62 Å, where O had 5 Sr at 2.45 to 2.50 Å.", "At a charge of −1 the extra electrons spread widely from each of the search's usual starting structures that settled in PBEsol, whose conduction band lies too low. So four distorted starting structures were relaxed again at a k-point where that band lies 0.29 eV higher. None gave a settled structure with those electrons localised in the gap. A DX centre isn't ruled out.", "F₂ and O₂ are taken as no richer than at 1000 K and 1 bar, and all else is at 0 K. With the Fermi level less than 1.18 eV above the valence-band top its energy is below zero, so it would form until it had pushed the Fermi level back."], "on_the_method": {"known_error": "Twenty donors' levels were 0.15 eV from measured ones on average, but the seven deeper than 0.1 eV were 0.4 off and the worst 1.4; formation energies were 0.5 eV off for Schottky and Frenkel pairs, nearly all in halides, and a like calculation of neutral oxygen vacancies was 0.8 eV off."}}, "run_times": {"this_property": ["Our DFT code, r²SCAN single point, 2 runs (7 atoms): 9 s (75 k-points) and 14 s (243 k-points) on 4 vCPUs (AMD EPYC).", "Our DFT code, r²SCAN single point with band energies, 6 runs (7 atoms, 75 k-points): from 7 s (bands at 6 k-points) to 19 s (bands at 50 k-points) on 4 vCPUs (AMD EPYC), summing to 62 s.", "Our DFT code, HSE06 single point (7 atoms, 72 k-points): 33 s on 16 vCPUs (AMD EPYC).", "Our DFT code, r²SCAN single point with band energies (7 atoms, 147 k-points, bands at 4 k-points): 13 s on 4 vCPUs (Intel Xeon).", "Our DFT code, r²SCAN DFPT Γ-point phonons, permittivity and Born charges with their ground state (7 atoms, 72 k-points, 576-point k-mesh for the density and further k-points of its own for the field's response): 1.9 min on 16 vCPUs (Intel Xeon).", "pydefect, finite-size charge corrections, 13 runs: 2 to 6 s each on 4 vCPUs (AMD EPYC), summing to 36 s.", "Its runs, timed or not, include those on the perfect crystal, and any on an element, but not those behind its hull of competing phases."]}}